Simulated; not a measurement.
{"formula": "Pb2ZrTiO6", "space_group": "P4mm", "property": "electric field gradients and quadrupole couplings", "method": {"name": "r²SCAN", "program": "dft", "known_error": "In our tests on 74 crystals, 83 quadrupole couplings of various elements lay typically 10% from the measured ones, and within 25% four times in five, though small ones can be far off."}, "notes": ["The gradients are for atoms at rest. Vzz is the tensor's principal value of largest size. A coupling is the size of eQVzz/h, for the isotope's tabulated quadrupole moment Q (Stone, IAEA, INDC(NDS)-0833, 2021). A site's number counts its element's sites in the structure's order.", "Spin–orbit coupling is left out, which can move the gradients at and beside Pb. In our tests it moved some heavy elements' by next to nothing, and Bi's in Bi₂Se₃ by over half.", "We haven't compared a gradient at Pb1 and Pb2 with measurement, so the known error doesn't cover it.", "The remaining notes are on the crystal's structure and ground state.", "The gap in r²SCAN is typically 20 to 30% too narrow, by our tests."], "caution": "Some of these results are doubtful; see the notes after them.", "structure": {"cell": {"a": 3.999, "c": 8.565}, "sites": [["Pb", "1a", 0, 0, 0], ["Pb", "1a", 0, 0, 0.4698], ["Zr", "1b", 0.5, 0.5, 0.711], ["Ti", "1b", 0.5, 0.5, 0.2056], ["O", "1b", 0.5, 0.5, 0.4109], ["O", "1b", 0.5, 0.5, 0.9393], ["O", "2c", 0.5, 0, 0.1733], ["O", "2c", 0.5, 0, 0.6519]], "relaxed_in": "r²SCAN", "starting_structure": "a calculated one from the Materials Project"}, "values": {"sites": {"Pb1": {"Vzz_1e21_V_per_m2": -6.56, "asymmetry": 0.0}, "Pb2": {"Vzz_1e21_V_per_m2": -4.72, "asymmetry": 0.0}, "Zr": {"Vzz_1e21_V_per_m2": 7.04, "asymmetry": 0.0, "isotope": "91Zr", "quadrupole_coupling_size_MHz": 30.0, "highest_NQR_line_MHz": 8.99}, "Ti": {"Vzz_1e21_V_per_m2": -2.62, "asymmetry": 0.0, "Vzz_axis": "along c (towards a neighbouring O)", "isotope": "49Ti", "quadrupole_coupling_size_MHz": 15.7, "highest_NQR_line_MHz": 3.36}, "O1": {"Vzz_1e21_V_per_m2": -1.29, "asymmetry": 0.0, "isotope": "17O", "quadrupole_coupling_size_MHz": 0.799, "highest_NQR_line_MHz": 0.24}, "O2": {"Vzz_1e21_V_per_m2": -1.14, "asymmetry": 0.0, "isotope": "17O", "quadrupole_coupling_size_MHz": 0.704, "highest_NQR_line_MHz": 0.211}, "O3": {"Vzz_1e21_V_per_m2": -2.75, "asymmetry": 0.04, "isotope": "17O", "quadrupole_coupling_size_MHz": 1.7, "highest_NQR_line_MHz": 0.51}, "O4": {"Vzz_1e21_V_per_m2": -1.03, "asymmetry": 0.98, "isotope": "17O", "quadrupole_coupling_size_MHz": 0.635, "highest_NQR_line_MHz": 0.168}}}, "ground_state": {"method": "r²SCAN", "program": "dft", "energy_above_hull_meV_per_atom": 37, "magnetic_order": "none"}, "notes_on_the_results": {"notes": ["Where the asymmetry is near 1, Vzz's sign and axis say little.", "The remaining notes are on the crystal's structure and ground state.", "Another structure of this formula, one from the Materials Project in space group P4mm too but with its atoms arranged differently, lies 16 meV per atom below the crystal."]}, "run_times": {"this_property": ["r²SCAN single point with electric field gradients (10 atoms, 294 k-points): 21 s on 4 vCPUs (Intel Xeon)."]}}